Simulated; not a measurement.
{"film": "amorphous In–Ga–Zn oxide (In:Ga:Zn = 2:3:1)", "defect": "one F in place of an O", "series": "F atoms in place of O in amorphous In–Ga–Zn oxide (In:Ga:Zn = 2:3:1), from site to site", "method": "Plane-wave PAW DFT in our DFT code, at the one k-point (¼, ¼, ¼) and at the film's own fixed lattice. r²SCAN found the structures, with the middle of a smooth cutoff at 330 eV in the searches and then at 540 eV. HSE06, DD-PBE0 and HISS are single points at those structures, at 510 eV. DD-PBE0 has 1/ε∞ = 0.282 of exact exchange, by the film's calculated ε∞, and HISS is a double range-separated hybrid. An even number of electrons was relaxed without spin, and then tested for a lower magnetic state in r²SCAN, but not in the hybrids. \"HSE06, relaxed\" is no single point, but has each structure converged again in HSE06. At each charge DFT relaxed starting structures about the site. Where a first round of those gave a form of the wanted sort, with an even number of electrons, a learned potential proposed more. The lowest form of that sort was taken, which needn't be the lowest in the cell. Where hops were searched, it then settled, step by step, into any lower minimum that it reaches with its charge kept, either over less than 0.2 eV or, if that minimum is no hop away, by a way no higher than its lowest hop. The film wasn't annealed about it. At +1 it's the ion F⁻ at the chosen O's site, or within 2.5 Å of it. At −1, r²SCAN searched for a form that traps two further electrons on metals, of which one lies within 4.2 Å of that site or of the ion. Where there is none, or the level (+1/−1) lies over the conduction edge, it's a shallow donor as far as this search shows, and any such trap is at most metastable. Its starts had the ion at or beside its site, so that form and level are for an ion that has had no time to diffuse away. Parting into a neutral vacancy and a distant ion is often lower, and is estimated apart, where both were calculated. That adds the vacancy's formation energy to that of the added ion that is its cell's lowest in r²SCAN, with no interaction or barrier. Charge 0 wasn't searched, since all three traps of one electron that we tested gave it to the band in a larger cell. A formation energy has the Fermi level at the same method's conduction edge, counts F from ½F₂ and O from ½O₂ at rest, and has Kumagai and Oba's correction for a charge's images. A level (q/q′) is the Fermi level at which those charges' lowest forms tie. Unless they say otherwise, levels are counted from the same method's conduction edge in the perfect cell, with its atoms at rest, so a positive one is in the band. The valence edge is that cell's highest filled level, and a level under it means that the holes would rather be in the band. Two charges' forms may lie at different places, and what is calculated from both then includes the energy of that move. The edges are from a 2×2×2 mesh through Γ. Electrons that spread over more than a quarter of the atoms are the band's, and give no value. Atoms' charges and spins, lengths and harmonic wavenumbers are r²SCAN's, the last with all but the defect's own atoms held. A free energy adds the ideal gases, those atoms' modes and an O₂'s spin states, less the chosen O's three modes for each O of the film that those atoms include or replace, and no other change in the film's vibrations or edges. To see whether the glass itself had relaxed, each of r²SCAN's forms was undone and relaxed, which can miss a gain. A form one hop away wasn't, and may include one. It's the end of a hop that was recorded, and others may end lower. In, Ga and Zn count as bonded to O, F or N within 2.65, 2.35 and 2.5 Å, and to Cl within 0.35 more. Two anions are bonded within 2.1 Å, or 2.3 with Cl. A metal's count of O leaves out an added O₂. Its bond to O is broken or made if it passes that length by 0.15 Å on both sides. Coordinates are in Å from the middle of the defect's anions, or from the O that has most of a lone hole, as are a form's distances to the chosen site and to other forms. The film's change leaves out any atom that is added or taken out, with its bonds.", "film's_making": "The film is modelled by 8 cubic, periodic and stoichiometric cells of 174 atoms, with no surface and no hydrogen of their own. A learned potential cooled each from a melt, at 10 K/ps from 1,900 to 700 K, at no pressure. r²SCAN relaxed the cells to zero pressure, though a cube keeps a shear stress of about 1 GPa, and aged them: it put a vacancy (neutral, and +2) or a proton at each O, or a hydride beside each metal atom, relaxed, undid that and relaxed again, and kept any form that was over 0.04 eV lower with no O–O or metal–metal bond. A wider search can still find lower ones. A sputtered or ALD film isn't made so, and its structure may differ.", "known_errors": "At 30 sites of ten such defects in three compositions, r²SCAN's search was repeated with up to twice the starts and other random shakes. Of their 55 forms, 51 kept their energy within 0.05 eV. The other four differed by 0.3 to 0.5 eV (20 to 35% of r²SCAN's mean gap), two each way, so a search can miss a lower form. The two that fell were among the five traps beside F or Cl, so the level (+1/−1) may well be too high, there by 0.15 eV. In cells four times as large, relaxed again in r²SCAN at the lower cutoff and with no new search, 55 formation energies moved by 0.13 eV, and 39 levels by 0.12 (root mean squares; both about 9% of that gap). Those of charged added O, of two holes and of two trapped electrons moved by up to 0.5. At the same structures, 16 r²SCAN levels differed in VASP by 0.04 eV, and 47 formation energies by 0.08 (root mean squares; 3 and 6% of that gap). From each method's conduction edge, 27 two-electron levels of added O, and of N, F or Cl in an O's place, lay on average 0.60 eV higher in r²SCAN than in the RPA with G₀W₀'s edge, and 0.42 higher in HSE06 (20 and 14% of G₀W₀'s gap). DD-PBE0's and HISS's differed from the RPA's by 2 and 4% of it (root mean squares).", "lab_check": "No energy or level of this defect in an amorphous film was compared with a measurement, so those and their trends with composition are unchecked. In crystals, the enthalpies of making ZnF₂ and GaF₃ from their metals' oxides and F₂, with O₂ given off, were compared with measured ones, at 298 K and with r²SCAN's harmonic modes. HSE06's were 2.5% off (0.05 eV for each F; a root mean square), within our bar of 0.2 eV, r²SCAN's and DD-PBE0's 3%, and HISS's 6%. In crystalline In₂O₃ and ZnO, r²SCAN's search found no form that traps further electrons. That agrees with measured films of In₂O₃ and (Mg,Zn)O, in which F is a shallow donor, though most of their F gives no carrier. HSE06's gap of amorphous InGaZnO₄ is 21% under measured ones, and DD-PBE0's and HISS's are 8 to 9% over.", "cell": {"atoms": "In24 Ga36 Zn12 O102", "side_Å": 12.98, "film's_density_g/cm³": 5.81}, "site": "cell 2, site 158 (In2Ga), an O that was chosen at random, apart from its cell's others", "that_O_in_the_perfect_film": {"its_metals_(and_how_many_O_each_has)": "Ga at 1.87 Å (4 O), In at 2.12 Å (6 O), In at 2.14 Å (5 O)", "Bader_charge_e": -1.29, "electron's_potential_energy_over_the_mean_at_O_eV": 0.18, "atoms_within_3.5_Å_of_it_xyz": "O 0.00 0.00 0.00; Ga -0.85 1.62 0.39; In 2.09 0.32 -0.15; In -1.22 -1.35 1.14; O -1.95 0.64 1.48; O 1.55 -1.03 -1.92; O -1.80 1.69 -1.24; O 2.23 -0.38 1.83; In -2.55 -0.21 -1.56; O -0.55 -3.07 -0.02; O 0.11 3.04 0.88; Zn -0.25 -2.43 -2.11; O -2.83 -1.71 -0.20"}, "cell's_gap_eV": {"r²SCAN": 1.59, "HSE06": 2.67, "DD-PBE0": 3.68, "HISS": 3.64, "HSE06, relaxed": 2.68}, "calculated_static_permittivity_in_the_correction": 12.9, "charges": [{"charge": "+1", "starting_structures": "36", "it_is": "a fluoride ion", "its_anions": [{"atom": "F", "its_metals_(and_how_many_O_each_has)": "In at 2.11 Å (4 O), In at 2.24 Å (5 O)", "Bader_charge_e": -0.78}], "from_the_chosen_site_Å": 0.26, "film's_change": {"furthest_move": "Ga by 1.14 Å", "move_over_0.5_Å": "1 Ga and 2 O", "bonds_made": "1 Ga–O"}, "atoms_within_3.5_Å_xyz": "F 0.00 0.00 0.00; In -1.25 -1.13 1.28; In 2.16 0.56 -0.07; O 1.68 -0.73 -1.79; O -1.79 0.87 1.67; O -1.72 1.85 -1.19; In -2.41 -0.05 -1.53; O -0.50 -2.84 0.12; O 2.26 -0.11 1.88; Ga -1.78 2.39 0.60; Zn -0.19 -2.31 -1.98; O -2.79 -1.49 -0.11; O 2.22 -2.62 0.50", "its_own_atoms'_wavenumbers_cm⁻¹": [404, 227, 172], "of_which_the_images'_correction_in_r²SCAN_eV": 0.11, "to_add_for_a_free_energy_eV": {"against": "1 bar of F₂ and 0.2 bar of O₂"}}, {"charge": "−1", "starting_structures": "62, of which 17 shared their charge with a band, or had no bond to hold it", "it_is": "a fluoride ion, with two electrons trapped near it", "its_anions": [{"atom": "F", "its_metals_(and_how_many_O_each_has)": "In at 2.10 Å (4 O), Zn at 2.35 Å (4 O), In at 2.35 Å (2 O)", "Bader_charge_e": -0.79}], "trapped_electrons": {"of_the_highest_filled_level": "In with 2 O has 38% (and gains 0.87 e)"}, "from_the_chosen_site_Å": 0.99, "film's_change": {"furthest_move": "Ga by 1.20 Å", "move_over_0.5_Å": "2 Ga, 1 In and 3 O", "bonds_broken": "2 In–O, 1 Ga–O and 1 Zn–O", "bonds_made": "2 Ga–O"}, "atoms_within_3.5_Å_xyz": "F 0.00 0.00 0.00; In -1.91 0.36 -0.79; Zn 0.09 -1.84 -1.45; In 0.02 -0.41 2.32; O -0.19 -2.54 0.47; O 2.24 -0.10 -1.33; O -1.43 1.30 1.87; O -1.26 2.36 -0.76; O -1.26 -0.78 -2.44; In 2.88 1.14 0.29; O -2.99 -1.26 -0.03; Ga -1.38 2.93 0.99; O 2.55 -2.09 0.90; O 2.65 0.42 2.22", "its_own_atoms'_wavenumbers_cm⁻¹": [371, 240, 208], "trapped_electrons'_Kohn–Sham_level_from_the_conduction_edge_eV": {"r²SCAN": -0.05, "HSE06": -0.51, "DD-PBE0": -1.34, "HISS": -0.83, "HSE06, relaxed": -0.74}, "of_which_the_images'_correction_in_r²SCAN_eV": 0.09, "to_add_for_a_free_energy_eV": {"against": "1 bar of F₂ and 0.2 bar of O₂"}}], "between_the_charges'_forms_in_r²SCAN_Å": {"+1 and −1": 0.7}, "stablest_of_these_charges_at_the_conduction_edge,_before_any_hop": {"r²SCAN": "+1", "HSE06": "+1", "HISS": "+1", "HSE06, relaxed": "+1"}, "formation_energy_of_this_site's_bare_vacancy,_before_any_settling_elsewhere,_by_charge_eV": {"+2": {"r²SCAN": 3.03, "HSE06": 3.28, "DD-PBE0": 4.19, "HISS": 4.26, "HSE06, relaxed": 3.33}, "0": {"r²SCAN": 3.12, "HSE06": 3.03, "DD-PBE0": 3.18, "HISS": 3.63, "HSE06, relaxed": 3.01}}, "if_it_parts_into_that_vacancy_and_a_distant_ion": {"added_ions_compared_in_this_cell": 2, "formation_energy_of_the_lowest_at_−1_eV": {"r²SCAN": -3.49, "HSE06": -3.47, "DD-PBE0": -3.96, "HISS": -4.17, "HSE06, relaxed": -3.5}, "its_sum_with_the_neutral_vacancy's_eV": {"r²SCAN": -0.37, "HSE06": -0.44, "DD-PBE0": -0.78, "HISS": -0.54, "HSE06, relaxed": -0.49}, "that_sum_over_the_searched_form_at_−1_eV": {"r²SCAN": 0.04, "HSE06": 0.15, "DD-PBE0": 0.2, "HISS": 0.23, "HSE06, relaxed": 0.15}, "note": "The bare vacancy is shallow in r²SCAN, so the band may take its electrons."}, "notes": ["At charge −1, in r²SCAN, the highest filled level lies over the conduction edge or within 0.3 eV of it, so in a larger cell the band may take its electrons.", "At charge −1, the film doesn't go back once the defect is undone, but in r²SCAN stays 0.35 eV over where it began.", "In r²SCAN, HSE06, HISS and relaxed HSE06 it's a shallow donor here, unless the ion can leave its site behind, and this form at −1 is at most metastable."], "note_on_the_runs": "A run of rough relaxations has up to four, with the time of all and the steps of the longest.", "run_times": ["rough r²SCAN relaxations of a search, in our DFT code, 43 runs (174 atoms): 63 to 2,401 s each on 4 vCPUs (AMD EPYC, Intel Xeon).", "relaxations with a learned potential, and not DFT, 2 runs (174 atoms): 7 to 9 s each on one shared H100.", "r²SCAN relaxation and single point, in our DFT code, 4 runs (174 atoms): 245 to 388 s each on 8 vCPUs (AMD EPYC, Intel Xeon).", "single points in HSE06, DD-PBE0, HISS, with the search for lower states, in our DFT code, 2 runs (174 atoms): 46 to 52 s each on one H100.", "HSE06 relaxation and single point, in our DFT code, 2 runs (174 atoms): 33 to 35 s each on one H100.", "r²SCAN force constants by finite differences, in our DFT code, 3 runs (174 atoms): 328 to 473 s each on 8 vCPUs (AMD EPYC, Intel Xeon).", "the molecule F₂ in each method, with its modes, in our DFT code (2 atoms): 118 s on 8 vCPUs (AMD EPYC).", "the molecule O₂ in each method, in our DFT code (2 atoms): 42 s on one H200.", "single points in HSE06, DD-PBE0, HISS, with the search for lower states, in our DFT code (174 atoms): 1,868 s on 16 vCPUs (Intel Xeon).", "HSE06 relaxation and single point, in our DFT code (174 atoms): 1,232 s on 16 vCPUs (Intel Xeon).", "single points in r²SCAN, HSE06, DD-PBE0, HISS, with the search for lower states, in our DFT code (174 atoms): 2,889 s on 32 vCPUs (AMD EPYC).", "single points in HSE06, with the search for lower states, in our DFT code (174 atoms): 39 s on one H100."]}